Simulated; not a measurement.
{"molecule": "MoCl2(NMe2)", "what": "How dichloro(dimethylamido)molybdenum ionises, takes up an electron and breaks into ions, in the gas", "formula": "C2H6Cl2MoN", "ligands": {"NMe2": "dimethylamido"}, "about": "Each species is calculated as one molecule in vacuum, in its lowest form found. Molecules are chosen to fill series, and some have never been made.", "series": ["The ions of MCl2(NMe2), in the gas", "The ions of MoCl2X, in the gas", "The ions of MoClₙ(NMe2), in the gas", "The ions of MoCl₃₋ₙ(NMe2)ₙ, in the gas", "Ions by the loss of Cl from MCl2(NMe2), in the gas", "Ions by the loss of Cl from MoCl2X, in the gas", "Ions by the loss of Cl from MoClₙ(NMe2), in the gas", "Ions by the loss of NMe2 from MCl2(NMe2), in the gas", "Ions by the loss of X from MoCl2X, in the gas", "Ions by the loss of NMe2 from MoClₙ(NMe2), in the gas"], "method": {"program": "PySCF 2.15.1, with density fitting. Our own code converges most of its orbitals, by direct minimisation, moves the atoms, and does some of its sums in a faster order.", "structures": "Relaxed in ωB97X-D3(BJ) and def2-TZVP (def2-SVP on C and H past 12 atoms), with core potentials beyond Kr, and with diffuse s and p functions for an anion. Differences of its forces gave the harmonic vibrations. Hirshfeld's charges and spins rest on spherical, spin-restricted Hartree–Fock atoms in their ground configurations, with fractional fillings.", "search": "A neutral's shapes, conformers and spins were searched with the learned potential OrbMol-v2, and then with DFT. Each ion was relaxed in its likely spins, first in def2-SVP, from the neutral's structure, from forms that the potential proposed and, with up to 8 atoms, from stretched and bent ones. NMe2⁺ also started with a hydrogen moved on to the radical's N, O or S. An ion is given in the lowest form that any start reached, even if its bonds changed. Other isomers weren't searched for, and may lie lower.", "energies": "Differences of single points on those structures, with all electrons and scalar relativity (X2C), in x2c-TZVPPall with diffuse s, p and d functions (on H, x2c-TZVPall with a diffuse s). Each electronic state is the lowest found in ωB97X-D3(BJ), and the other methods start from it. Open shells are unrestricted, and so is a singlet where that was found to lower it. The main method is ωB97M-V, whose VV10 term is added after convergence, and B2GP-PLYP is a double hybrid. Each species has the spin that is lowest in ωB97M-V, unless all three other functionals put another lower. PBE0, and r²SCAN more so, tend to spread a hole or an extra electron too widely, which makes such ions too stable. An anion counts only if it holds its electron, in ωB97M-V and at its own structure, since the energy of one that doesn't depends on the basis.", "CCSD(T)": "On BHandHLYP's determinant of the same state, in x2c-QZVPPall with diffuse s to f functions (on H, x2c-TZVPPall with diffuse s and p). The empty orbitals are cut to the natural ones with fillings over about 10⁻⁴, and MP2 adds the rest. The valence is correlated, with the outer core of groups 1 to 12 and the filled d shell of groups 13 and 14. It isn't extrapolated to a complete basis.", "shared_terms": "Every method's value includes the same spin–orbit shift, from two-component X2C with Boettger's screening, in a split-valence basis, with 30% exact and 70% non-collinear Slater exchange, whose spin part is scaled where a transition metal's spin would otherwise change. In tests that scaling itself lowered a state by up to 0.14 eV (2% of an ionisation energy), and which states had it isn't recorded. The shift can also miss much of a degenerate level's lowering, which matters most in small radicals of heavy metals. Adiabatic values and thresholds are for 0 K, with the same unscaled zero-point energies. Vertical ones have none. An affinity is positive where the anion lies below the neutral.", "neutrals_whose_search_was_refined_in_PBE0-D3(BJ)_in_dft": ["MoCl2", "NMe2"]}, "checks_against_measurements": ["On 24 measured vertical ionisation energies of transition metals' compounds (d⁰ and d¹⁰ halides and oxides, metallocenes and two carbonyls), ωB97M-V is off by a mean of 0.22 eV (2.3%), which passes the limit of 5% that was set beforehand, as do its trends. It had no case like this one, so this counts as unchecked.", "On 23 measured adiabatic ionisation energies of transition metals' compounds (small oxides, carbonyls, Cp compounds and three monofluorides), ωB97M-V is off by a mean of 0.22 eV (2.9%), which passes the limit of 5% that was set beforehand, as do its trends. It had no case like this one, so this counts as unchecked.", "On 36 measured adiabatic electron affinities of transition metals' compounds (mostly oxides and carbonyls, with only two halides), ωB97M-V is off by a mean of 0.20 eV (9.8%), which passes the limit of 12% that was set beforehand, as do its trends. It had no case like this one, so this counts as unchecked.", "On 14 measured vertical detachment energies (two thirds of them of metal halides' closed-shell anions), ωB97M-V is off by a mean of 0.13 eV (2.7%), but that is too few to judge. It gave no value for 1 more. Its mean signed error is -2.0%, and its largest is 0.22 eV. Its differences between related molecules are 17% off, and 5 of the 5 that are clearly not zero have the right sign. The other methods' mean errors are PBE0-D3(BJ) 11.1% on 14, r²SCAN-D4 15.0% on 14, B2GP-PLYP-D3(BJ) 5.4% on 14, CCSD(T) 1.2% on 14.", "On 16 measured thresholds of dissociative ionisation (of halomethanes, three hydrides and three carbonyls), ωB97M-V is off by a mean of 0.25 eV (2.1%), which passes the limit of 3% that was set beforehand, as do its trends. It had no case like this one, so this counts as unchecked.", "Vertical affinities and the other thresholds have no check of their own."], "check_of_the_search": "120 of these molecules, of up to 25 atoms, were drawn at random and calculated again from other starts, with twice the search. Of 63 main-group ones, 59 kept their ionisation energies and adiabatic affinity within 0.05 eV (about 0.5% of an ionisation energy), and in 1 a value changed by over 0.2 eV or only one search found the ion. Of 57 with a transition metal, 54 kept their ionisation energies and adiabatic affinity within 0.05 eV (about 0.5% of an ionisation energy), and in none a value changed by over 0.2 eV or only one search found the ion.", "check_in_a_second_code": "Psi4 1.11 repeated ωB97M-V's single points for 56 small molecules drawn at random, from its own first guess and with no search for the electronic state. Of 99 adiabatic ionisation energies and affinities, 88 agree within 0.02 eV (about 0.2% of an ionisation energy, or 1% of an affinity), and 9 differ by over 0.1 eV. In 8 of those Psi4's total energies are the higher, as they would be if it stopped in a higher state. The median difference is 0.3 meV. ", "doubts": ["Some of these results are doubtful; see the notes after them."], "ionisation": {"vertical_ionisation_energy": {"eV": {"ωB97M-V": 8.22, "PBE0-D3(BJ)": 8.08, "r²SCAN-D4": 7.83, "B2GP-PLYP-D3(BJ)": 8.09, "CCSD(T)": 8.07}, "agreement": "They agree on its sign, and span 0.39 eV (5% of ωB97M-V's).", "of_which_eV": {"spin–orbit": -0.01}}, "adiabatic_ionisation_energy": {"eV": {"ωB97M-V": 7.73, "PBE0-D3(BJ)": 7.62, "r²SCAN-D4": 7.45, "B2GP-PLYP-D3(BJ)": 7.67, "CCSD(T)": 7.65}, "agreement": "They agree on its sign, and span 0.28 eV (4% of ωB97M-V's).", "of_which_eV": {"zero-point": 0.01, "spin–orbit": 0.0}}, "the_ion's_relaxation_from_the_neutral's_structure_in_ωB97M-V_eV": -0.51, "the_orbital_that_is_emptied_in_ωB97M-V": {"percent_on": {"Mo 4d": 71, "Cl 3p": 27}, "rms_radius_Å": 1.6, "without_that_electron_it_is_a": "triplet"}}, "attachment": {"vertical_electron_affinity": {"eV": {"ωB97M-V": 0.88, "PBE0-D3(BJ)": 0.7, "r²SCAN-D4": 0.7, "B2GP-PLYP-D3(BJ)": 0.84, "CCSD(T)": 0.88}, "agreement": "They agree on its sign, and span 0.18 eV (20% of ωB97M-V's).", "of_which_eV": {"spin–orbit": 0.0}}, "adiabatic_electron_affinity": {"eV": {"ωB97M-V": 1.4, "PBE0-D3(BJ)": 1.27, "r²SCAN-D4": 1.21, "B2GP-PLYP-D3(BJ)": 1.21, "CCSD(T)": 1.3}, "agreement": "They agree on its sign, and span 0.19 eV (14% of ωB97M-V's).", "of_which_eV": {"zero-point": 0.06, "spin–orbit": 0.0}}, "anion's_vertical_detachment_energy": {"eV": {"ωB97M-V": 2.26, "PBE0-D3(BJ)": 2.14, "r²SCAN-D4": 2.01, "B2GP-PLYP-D3(BJ)": 2.32, "CCSD(T)": 2.16}, "agreement": "They agree on its sign, and span 0.31 eV (14% of ωB97M-V's).", "of_which_eV": {"spin–orbit": 0.0}}, "the_ion's_relaxation_from_the_neutral's_structure_in_ωB97M-V_eV": -0.46, "the_extra_electron's_orbital_in_the_relaxed_anion_in_ωB97M-V": {"percent_on": {"Mo 4d": 45, "N 2p": 42, "H 1s": 9}, "rms_radius_Å": 1.9, "without_that_electron_it_is_a": "quartet"}}, "breaking": {"a_threshold_is": "The least energy that an electron has to bring, for two parts at rest in their lowest forms. An ion can appear later than that, since no barrier or rate of breaking is calculated, and attachment happens only at the molecule's resonances, which aren't calculated either. A negative threshold means that the step gives out energy. To break a bond into neutrals or an ion pair, an electron usually has to excite the molecule first, which can take several eV more than the energy given. Only the breaks that are listed were calculated, and another, such as one within a ligand or the loss of H2 or HX, may need less.", "breaks": [{"parts": [{"species": "MoCl(NMe2)", "name": "chloro(dimethylamido)molybdenum", "spins": {"MoCl(NMe2)": "quintet", "MoCl(NMe2)⁺": "quartet", "MoCl(NMe2)⁻": "sextet"}, "in_ωB97M-V_eV": {"adiabatic ionisation energy": 6.9, "adiabatic electron affinity": 1.07}}, {"species": "Cl", "name": "chlorine atom", "spins": {"Cl": "doublet", "Cl⁺": "triplet", "Cl⁻": "singlet"}, "in_ωB97M-V_eV": {"adiabatic ionisation energy": 12.99, "adiabatic electron affinity": 3.59}}], "thresholds": [{"bond dissociation energy at 0 K": "MoCl2(NMe2) → MoCl(NMe2) + Cl", "eV": {"ωB97M-V": 4.33, "PBE0-D3(BJ)": 4.3, "r²SCAN-D4": 4.35, "B2GP-PLYP-D3(BJ)": 4.36, "CCSD(T)": 4.27}, "agreement": "They agree on its sign, and span 0.09 eV (2% of ωB97M-V's).", "of_which_eV": {"zero-point": -0.04, "spin–orbit": -0.04}}, {"dissociative ionisation": "e⁻ + MoCl2(NMe2) → MoCl(NMe2)⁺ + Cl + 2 e⁻", "eV": {"ωB97M-V": 11.24, "PBE0-D3(BJ)": 11.16, "r²SCAN-D4": 11.14, "B2GP-PLYP-D3(BJ)": 11.23, "CCSD(T)": 11.17}, "agreement": "They agree on its sign, and span 0.10 eV (1% of ωB97M-V's).", "of_which_eV": {"zero-point": -0.03, "spin–orbit": -0.04}, "dissociation_energy_of_MoCl2(NMe2)⁺_into_these_in_ωB97M-V_eV": 3.51}, {"dissociative ionisation": "e⁻ + MoCl2(NMe2) → MoCl(NMe2) + Cl⁺ + 2 e⁻", "eV": {"ωB97M-V": 17.32, "PBE0-D3(BJ)": 17.27, "r²SCAN-D4": 17.37, "B2GP-PLYP-D3(BJ)": 17.25, "CCSD(T)": 17.17}, "agreement": "They agree on its sign, and span 0.20 eV (1% of ωB97M-V's).", "of_which_eV": {"zero-point": -0.04, "spin–orbit": -0.01}, "dissociation_energy_of_MoCl2(NMe2)⁺_into_these_in_ωB97M-V_eV": 9.59}, {"dissociative attachment": "e⁻ + MoCl2(NMe2) → MoCl(NMe2)⁻ + Cl", "eV": {"ωB97M-V": 3.26, "PBE0-D3(BJ)": 3.23, "r²SCAN-D4": 3.33, "B2GP-PLYP-D3(BJ)": 3.37, "CCSD(T)": 3.21}, "agreement": "They agree on its sign, and span 0.16 eV (5% of ωB97M-V's).", "of_which_eV": {"zero-point": -0.12, "spin–orbit": -0.04}, "dissociation_energy_of_MoCl2(NMe2)⁻_into_these_in_ωB97M-V_eV": 4.67}, {"dissociative attachment": "e⁻ + MoCl2(NMe2) → MoCl(NMe2) + Cl⁻", "eV": {"ωB97M-V": 0.75, "PBE0-D3(BJ)": 0.78, "r²SCAN-D4": 0.78, "B2GP-PLYP-D3(BJ)": 0.85, "CCSD(T)": 0.75}, "agreement": "They agree on its sign, and span 0.10 eV (13% of ωB97M-V's).", "of_which_eV": {"zero-point": -0.04, "spin–orbit": 0.0}, "dissociation_energy_of_MoCl2(NMe2)⁻_into_these_in_ωB97M-V_eV": 2.15}, {"ion pair": "e⁻ + MoCl2(NMe2) → MoCl(NMe2)⁺ + Cl⁻ + e⁻", "eV": {"ωB97M-V": 7.65, "PBE0-D3(BJ)": 7.64, "r²SCAN-D4": 7.57, "B2GP-PLYP-D3(BJ)": 7.73, "CCSD(T)": 7.65}, "agreement": "They agree on its sign, and span 0.16 eV (2% of ωB97M-V's).", "of_which_eV": {"zero-point": -0.03, "spin–orbit": 0.0}}]}, {"parts": [{"species": "MoCl2", "name": "molybdenum dichloride", "spins": {"MoCl2": "quintet", "MoCl2⁺": "quartet", "MoCl2⁻": "sextet"}, "in_ωB97M-V_eV": {"adiabatic ionisation energy": 8.69, "adiabatic electron affinity": 2.35}}, {"species": "NMe2", "name": "dimethylaminyl radical", "spins": {"NMe2": "doublet", "NMe2⁺": "singlet", "NMe2⁻": "singlet"}, "in_ωB97M-V_eV": {"adiabatic ionisation energy, to NMe2⁺ (rearranged)": 5.76, "adiabatic electron affinity": 0.47}, "notes": ["NMe2⁺ has 1 stretched or broken C–H bond (1.97 Å) and 1 new N–H contact at a bonding distance (1.02 Å).", "In the search's def2-SVP, the lowest form with the neutral's bonds is a triplet 3.2 eV higher, which may not be a minimum."]}], "thresholds": [{"bond dissociation energy at 0 K": "MoCl2(NMe2) → MoCl2 + NMe2", "eV": {"ωB97M-V": 3.32, "PBE0-D3(BJ)": 3.32, "r²SCAN-D4": 3.29, "B2GP-PLYP-D3(BJ)": 3.56, "CCSD(T)": 3.52}, "agreement": "They agree on its sign, and span 0.27 eV (8% of ωB97M-V's).", "of_which_eV": {"zero-point": -0.13, "spin–orbit": 0.0}}, {"dissociative ionisation": "e⁻ + MoCl2(NMe2) → MoCl2⁺ + NMe2 + 2 e⁻", "eV": {"ωB97M-V": 12.01, "PBE0-D3(BJ)": 11.96, "r²SCAN-D4": 11.81, "B2GP-PLYP-D3(BJ)": 12.11, "CCSD(T)": 12.14}, "agreement": "They agree on its sign, and span 0.33 eV (3% of ωB97M-V's).", "of_which_eV": {"zero-point": -0.12, "spin–orbit": -0.01}, "dissociation_energy_of_MoCl2(NMe2)⁺_into_these_in_ωB97M-V_eV": 4.28}, {"dissociative ionisation": "e⁻ + MoCl2(NMe2) → MoCl2 + NMe2⁺ (rearranged) + 2 e⁻", "eV": {"ωB97M-V": 9.07, "PBE0-D3(BJ)": 9.21, "r²SCAN-D4": 9.28, "B2GP-PLYP-D3(BJ)": 9.29, "CCSD(T)": 9.25}, "agreement": "They agree on its sign, and span 0.22 eV (2% of ωB97M-V's).", "of_which_eV": {"zero-point": 0.02, "spin–orbit": 0.0}, "dissociation_energy_of_MoCl2(NMe2)⁺_into_these_in_ωB97M-V_eV": 1.34}, {"dissociative attachment": "e⁻ + MoCl2(NMe2) → MoCl2⁻ + NMe2", "eV": {"ωB97M-V": 0.96, "PBE0-D3(BJ)": 0.94, "r²SCAN-D4": 0.95, "B2GP-PLYP-D3(BJ)": 1.19, "CCSD(T)": 1.07}, "agreement": "They agree on its sign, and span 0.25 eV (26% of ωB97M-V's).", "of_which_eV": {"zero-point": -0.14, "spin–orbit": 0.0}, "dissociation_energy_of_MoCl2(NMe2)⁻_into_these_in_ωB97M-V_eV": 2.36}, {"dissociative attachment": "e⁻ + MoCl2(NMe2) → MoCl2 + NMe2⁻", "eV": {"ωB97M-V": 2.85, "PBE0-D3(BJ)": 2.93, "r²SCAN-D4": 2.88, "B2GP-PLYP-D3(BJ)": 3.09, "CCSD(T)": 3.0}, "agreement": "They agree on its sign, and span 0.24 eV (8% of ωB97M-V's).", "of_which_eV": {"zero-point": -0.21, "spin–orbit": 0.0}, "dissociation_energy_of_MoCl2(NMe2)⁻_into_these_in_ωB97M-V_eV": 4.25}, {"ion pair": "e⁻ + MoCl2(NMe2) → MoCl2⁻ + NMe2⁺ (rearranged) + e⁻", "eV": {"ωB97M-V": 6.72, "PBE0-D3(BJ)": 6.83, "r²SCAN-D4": 6.94, "B2GP-PLYP-D3(BJ)": 6.92, "CCSD(T)": 6.8}, "agreement": "They agree on its sign, and span 0.22 eV (3% of ωB97M-V's).", "of_which_eV": {"zero-point": 0.01, "spin–orbit": 0.0}}]}], "notes": ["In ωB97M-V the lowest dissociative ionisation here is e⁻ + MoCl2(NMe2) → MoCl2 + NMe2⁺ (rearranged) + 2 e⁻, at 9.07 eV. It's the lowest in the other methods too.", "Of the thresholds given, the lowest whose ion keeps its own bonds is e⁻ + MoCl2(NMe2) → MoCl(NMe2)⁺ + Cl + 2 e⁻, at 11.24 eV.", "In ωB97M-V the lowest dissociative attachment here is e⁻ + MoCl2(NMe2) → MoCl(NMe2) + Cl⁻, at 0.75 eV. It's the lowest in the other methods too."]}, "structures": [{"species": "MoCl2(NMe2)", "spin": "quartet", "⟨S²⟩_in_ωB97M-V": 3.77, "spins_relaxed": ["doublet", "quartet"], "starts_relaxed": {"by the learned potential": 30, "by DFT": 3}, "in_ωB97X-D3(BJ)": {"parts": [{"part": "Mo", "count": 1, "Hirshfeld_charge_e": 0.55, "Hirshfeld_spin": 2.71}, {"part": "Cl", "count": 2, "distances_Å": {"Mo–Cl": 2.288}, "Hirshfeld_charge_e": -0.28, "Hirshfeld_spin": 0.11}, {"part": "NMe2", "count": 1, "distances_Å": {"Mo–N": 1.877}, "Hirshfeld_charge_e": -0.01, "Hirshfeld_spin": 0.07}], "angles_degrees": {"Cl–Mo–Cl": [129], "Cl–Mo–N": [115, 116]}, "zero_point_energy_eV": 2.307, "atoms_Å": "Mo 0.000 0.000 0.000; Cl -2.000 0.142 -1.102; Cl 0.393 -0.336 2.229; C 2.174 -0.975 -1.706; N 1.531 0.166 -1.072; C 2.175 1.442 -1.338; H 1.637 -1.894 -1.461; H 2.178 -0.858 -2.795; H 3.208 -1.076 -1.358; H 1.640 2.248 -0.830; H 3.210 1.434 -0.977; H 2.179 1.655 -2.413"}}, {"species": "MoCl2(NMe2)⁺", "spin": "triplet", "⟨S²⟩_in_ωB97M-V": 2.05, "spins_relaxed": ["singlet", "triplet", "quintet"], "electronic_energies_of_other_low_spins_over_this_one_eV": {"singlet": {"ωB97M-V": 0.3, "PBE0-D3(BJ)": 0.33, "r²SCAN-D4": 0.24, "B2GP-PLYP-D3(BJ)": 0.12, "note": "This is a mixture of spins (⟨S²⟩ is 0.90 in ωB97M-V), so the pure singlet's gap may differ much. It's probably about twice as large."}}, "starts_relaxed": {"by the learned potential": 66, "by DFT": 7}, "in_ωB97X-D3(BJ)": {"parts": [{"part": "Mo", "count": 1, "Hirshfeld_charge_e": 0.79, "Hirshfeld_spin": 1.91}, {"part": "Cl", "count": 2, "distances_Å": {"Mo–Cl": 2.196}, "Hirshfeld_charge_e": -0.06, "Hirshfeld_spin": 0.1}, {"part": "NMe2", "count": 1, "distances_Å": {"Mo–N": 1.829}, "Hirshfeld_charge_e": 0.33, "Hirshfeld_spin": -0.12}], "angles_degrees": {"Cl–Mo–Cl": [114], "Cl–Mo–N": [123]}, "zero_point_energy_eV": 2.32, "atoms_Å": "Mo 0.000 0.000 0.000; Cl -1.166 -1.843 -0.250; Cl -0.709 1.298 1.623; C 1.887 -0.468 -2.130; N 1.434 0.421 -1.053; C 2.190 1.666 -0.864; H 1.259 -1.359 -2.179; H 1.828 0.068 -3.080; H 2.919 -0.764 -1.933; H 1.768 2.249 -0.043; H 3.228 1.418 -0.634; H 2.141 2.252 -1.785"}}, {"species": "MoCl2(NMe2)⁻", "spin": "quintet", "⟨S²⟩_in_ωB97M-V": 6.01, "spins_relaxed": ["singlet", "triplet", "quintet"], "electronic_energies_of_other_low_spins_over_this_one_eV": {"triplet": {"ωB97M-V": 0.37, "PBE0-D3(BJ)": 0.46, "r²SCAN-D4": 0.38, "B2GP-PLYP-D3(BJ)": 0.26}}, "starts_relaxed": {"by the learned potential": 48, "by DFT": 6}, "in_ωB97X-D3(BJ)": {"parts": [{"part": "Mo", "count": 1, "Hirshfeld_charge_e": 0.31, "Hirshfeld_spin": 3.51}, {"part": "Cl", "count": 2, "distances_Å": {"Mo–Cl": 2.43}, "Hirshfeld_charge_e": -0.45, "Hirshfeld_spin": 0.14}, {"part": "NMe2", "count": 1, "distances_Å": {"Mo–N": 2.013}, "Hirshfeld_charge_e": -0.42, "Hirshfeld_spin": 0.21}], "angles_degrees": {"Cl–Mo–Cl": [151], "Cl–Mo–N": [104, 105]}, "zero_point_energy_eV": 2.244, "atoms_Å": "Mo 0.000 0.000 0.000; Cl -1.146 2.109 -0.378; Cl 0.196 -2.149 1.117; C 2.582 -0.955 -1.326; N 1.568 0.064 -1.260; C 1.911 1.214 -2.055; H 2.301 -1.815 -0.716; H 2.739 -1.309 -2.363; H 3.565 -0.591 -0.968; H 1.130 1.972 -1.990; H 2.863 1.678 -1.730; H 2.041 0.949 -3.122"}}], "notes_on_the_results": {"doubts": ["In the reference determinant of B2GP-PLYP-D3(BJ), MoCl2(NMe2)⁺ is a mixture of spins (⟨S²⟩ is 2.26, against 2.00 for a pure triplet), which makes B2GP-PLYP-D3(BJ) less sure.", "The quartet of MoCl(NMe2)⁻ lies too close to its sextet to be sure of its spin.", "In the reference determinant of B2GP-PLYP-D3(BJ), MoCl2(NMe2)⁺ at the neutral's structure is a mixture of spins (⟨S²⟩ is 2.21, against 2.00 for a pure triplet), which makes B2GP-PLYP-D3(BJ) less sure.", "In the reference determinant of CCSD(T), MoCl2(NMe2) at the anion's structure is a mixture of spins (⟨S²⟩ is 4.15, against 3.75 for a pure quartet), which makes CCSD(T) and B2GP-PLYP-D3(BJ) less sure."]}, "run_times": ["search over shapes, conformers and spins, with the learned potential OrbMol-v2, 2 runs (11 to 12 atoms): 32 to 33 s each on 4 vCPUs (AMD EPYC, Intel Xeon).", "ωB97X-D3(BJ) relaxations of a neutral species, with its vibrations, and its single points in four functionals and with spin–orbit coupling, and its ions at that structure, its Hartree–Fock orbitals and its dipole in small fields, in PySCF, 2 runs (11 to 12 atoms): 1,150 to 2,224 s each on 8 vCPUs (AMD EPYC).", "CCSD(T) in a quadruple-zeta basis, in PySCF, 6 runs (12 atoms): 2,373 to 4,183 s each on 32 vCPUs (AMD EPYC, Intel Xeon).", "search over the ions' shapes, conformers and spins, with the learned potential OrbMol-v2, 4 runs (3 to 12 atoms): 19 to 96 s each on 4 vCPUs (AMD EPYC).", "ωB97X-D3(BJ) relaxations of a cation, with its vibrations, and its single points in four functionals and with spin–orbit coupling, in PySCF, 2 runs (11 to 12 atoms): 798 to 2,893 s each on 8 vCPUs (AMD EPYC).", "ωB97X-D3(BJ) relaxations of an anion, with its vibrations, and its single points in four functionals and with spin–orbit coupling, in PySCF, 2 runs (11 to 12 atoms): 1,104 to 2,909 s each on 8 vCPUs (AMD EPYC).", "CCSD(T) in a quadruple-zeta basis, in PySCF, 6 runs (11 atoms): 1,544 to 2,723 s each on 16 vCPUs (AMD EPYC, Intel Xeon).", "ωB97X-D3(BJ) relaxations of a neutral species, with its vibrations, and its single points in four functionals and with spin–orbit coupling, and its ions at that structure, its Hartree–Fock orbitals and its dipole in small fields, in PySCF, 3 runs (1 to 9 atoms): 20 to 558 s each on 4 vCPUs (AMD EPYC).", "CCSD(T) in a quadruple-zeta basis, in PySCF, 6 runs (1 to 9 atoms): 6 to 250 s each on 4 vCPUs (AMD EPYC, Intel Xeon).", "ωB97X-D3(BJ) relaxations of a cation, with its vibrations, and its single points in four functionals and with spin–orbit coupling, in PySCF, 3 runs (1 to 9 atoms): 14 to 493 s each on 4 vCPUs (AMD EPYC, Intel Xeon).", "ωB97X-D3(BJ) relaxations of an anion, with its vibrations, and its single points in four functionals and with spin–orbit coupling, in PySCF, 3 runs (1 to 9 atoms): 13 to 485 s each on 4 vCPUs (AMD EPYC, Intel Xeon).", "CCSD(T) in a quadruple-zeta basis, in PySCF, 6 runs (3 atoms): 232 to 439 s each on 8 vCPUs (AMD EPYC, Intel Xeon)."]}